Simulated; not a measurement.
{"formula": "Hf2TiAl", "space_group": "P4/mmm", "property": "plasma frequency and Fermi velocity", "method": {"name": "r²SCAN", "program": "The DFT code and BoltzTraP2 26.3.1", "known_error": "In our tests on 28 metals, its plasma frequencies missed the measured ones by 13% in the median and were mostly too high, most of all in the magnets Fe and FeSn, at 1.7 and 2.6 times the measured."}, "notes": ["BoltzTraP2 interpolated the bands from 1518 irreducible k-points. The sums over the Fermi surface are at 300 K, without spin–orbit coupling, averaged over magnetic domains. The plasma frequency is Drude's, unscreened. All electrons are taken to have one mean free path λ, which isn't calculated. Correlations that make electrons heavier are left out.", "These are the figures of the magnetic order that is given, and can change much with that order."], "caution": "The crystal's structure or ground state is in some doubt; see the notes after the results.", "values": {"plasma_frequency_eV": 2.92, "rms_fermi_velocity_1e5_m_per_s": 2.77, "resistivity_times_mean_free_path_1e-16_ohm_m2": 17.3, "lowest_plasma_frequency_eV": 2.78, "highest_plasma_frequency_eV": 2.99, "resistivity_times_mean_free_path_along_best_axis_1e-16_ohm_m2": 16.8, "resistivity_times_mean_free_path_along_worst_axis_1e-16_ohm_m2": 18.5}, "structure": {"cell": {"a": 4.266, "c": 4.169}, "sites": [["Hf", "2e", 0, 0.5, 0.5], ["Ti", "1a", 0, 0, 0], ["Al", "1c", 0.5, 0.5, 0]], "relaxed_in": "r²SCAN", "starting_structure": "a calculated one from the Alexandria database"}, "ground_state": {"method": "r²SCAN", "program": "dft", "energy_above_hull_meV_per_atom": 35, "magnetic_order": "antiferromagnetic", "kind_of_order_is_decided_in_this_method": false}, "notes_on_the_results": {"notes": ["The plasma frequency is 2.99 eV in the ab plane and 2.78 along c, with a root mean square of 2.92. On their own k-mesh, these sums have 0.81 states per eV and atom at the Fermi level.", "The resistivity times λ is 16.8 × 10⁻¹⁶ Ω m² in the ab plane and 18.5 along c, with a harmonic mean of 17.3.", "The remaining notes are on the crystal's structure and ground state.", "The magnetic order is undecided, since the lowest states are too close to rank with confidence. Only some starts reach its moments, and DFT often gives such a metal moments that the real one lacks, so this one's may not be real."]}, "run_times": {"this_property": ["r²SCAN single point with band energies, 8 runs (8 atoms, 1,408 k-points, spin-polarised): from 41 s (bands at 243 k-points) to 63 s (bands at 759 k-points) on 16 vCPUs (AMD EPYC), summing to 7.0 min.", "BoltzTraP2, band interpolation and Boltzmann transport, 4 runs (8 atoms, 14 bands): from 5 s (100 irreducible k-points) to 14 s (1,518 irreducible k-points) on 4 vCPUs (AMD EPYC), summing to 32 s.", "Together these used 1.9 vCPU-hours."]}}